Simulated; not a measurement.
{"formula": "MgTiPd2Bi2", "space_group": "I-42d", "property": "Bader charges", "method": {"name": "r²SCAN, with Bader's analysis of the density", "program": "our DFT code", "known_error": "In our tests on over 100 crystals, our DFT code's and VASP's mean charges of an element differed by 0.01 e in the median, and by about 0.3 e at most, in perchlorates, where our DFT code's match a calculation with all the electrons."}, "notes": ["A Bader charge is not an oxidation state: in a salt it's usually smaller, and in an alloy it also counts how the atoms share the space.", "Our own script averages the atoms' charges, and gives any maximum of the density on a bond between two like atoms of a non-metal or metalloid to those atoms.", "The values leave out spin–orbit coupling.", "The remaining notes are on the crystal's structure and ground state.", "The ground state's two gaps alone don't show whether spin–orbit coupling has inverted the bands.", "Without spin–orbit coupling, the gap in r²SCAN of a compound of Pb, Bi or Po can be far wider than the real one, as it is in PbTe and Bi₂Te₃."], "structure": {"cell": {"a": 6.358, "c": 12.828}, "sites": [["Mg", "4a", 0, 0, 0], ["Ti", "4b", 0, 0, 0.5], ["Pd", "8d", 0.2705, 0.25, 0.125], ["Bi", "8c", 0, 0, 0.2444]], "relaxed_in": "r²SCAN", "starting_structure": "a calculated one from the Open Quantum Materials Database"}, "values": {"mean_charges_e": {"Mg": 1.6, "Ti": 1.44, "Pd": -1.21, "Bi": -0.31}, "mean_basin_volumes_Å3": {"Mg": 6.7, "Ti": 12.4, "Pd": 24.5, "Bi": 30.8}}, "ground_state": {"method": "r²SCAN", "program": "our DFT code", "energy_above_hull_meV_per_atom": 0, "magnetic_order": "none"}, "run_times": {"this_property": ["Our DFT code, r²SCAN single point with Bader charges (12 atoms, 147 k-points): 26 s on 4 vCPUs (AMD EPYC)."]}}